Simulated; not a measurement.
{"formula": "Sr2FeGe2O7", "space_group": "P2_12_12", "property": "phonon spectrum", "method": {"name": "harmonic phonons by finite displacements in r²SCAN+U", "program": "Our DFT code for the forces and phonopy 4.13 for the interpolation, with our own scripts for the force constants and sums", "known_error": "In our tests of r²SCAN, 11 of 136 crystals with a measured structure had an imaginary mode, and in 7 crystals whose lowest mode was at 20i to 73i cm⁻¹, VASP's lay within 9 cm⁻¹ of it."}, "notes": ["The LO–TO splitting is from Born charges and ε∞ found by perturbation theory in our DFT code with PBEsol+U, on the crystal as relaxed in PBEsol+U, with a U of 3.5 eV on Fe, so the longitudinal modes and the highest frequency are less sure than the rest.", "The optical frequencies at Γ are without the shift of the longitudinal modes.", "The zone's boundary is listed only where a wave doubles the cell.", "A negative frequency is an imaginary one.", "Wavevectors q are in the reciprocal axes of the conventional cell.", "The remaining notes are on the crystal's structure and ground state.", "In our tests on oxides, the gap in r²SCAN with a U missed measured ones by 0.5 eV on average, and was about as often too wide as too narrow.", "r²SCAN+U can choose the wrong magnetic order, or give one to a crystal that really has none.", "With a U, an order of the d orbitals can distort a crystal far more than it really does."], "caution": "Some of these results are doubtful; see the notes after them.", "values": {"has_imaginary_modes": null, "highest_frequency_cm-1": 859, "optical_frequencies_at_gamma_cm-1": [50, 53, 57, 61, 85, 92, 99, 105, 105, 105, 112, 118, 118, 126, 130, 131, 131, 134, 142, 147, 167, 177, 182, 186, 187, 205, 205, 208, 211, 218, 231, 242, 242, 250, 271, 275, 275, 296, 307, 307, 311, 360, 377, 396, 396, 399, 432, 438, 457, 463, 466, 489, 502, 503, 515, 705, 706, 715, 721, 722, 764, 766, 769, 770, 781, 787, 792, 850, 851], "highest_longitudinal_frequency_at_gamma_cm-1": 859, "frequencies_at_zone_boundary_cm-1": {"q = (0, 1/2, 0)": [17, 17, 49, 49, 62, 62, 79, 79, 93, 93, 98, 98, 111, 111, 124, 124, 126, 126, 132, 132, 143, 143, 169, 169, 182, 182, 184, 184, 196, 196, 208, 208, 216, 216, 240, 240, 254, 254, 272, 272, 312, 312, 333, 333, 383, 383, 405, 405, 407, 407, 451, 451, 475, 475, 487, 487, 514, 514, 711, 711, 718, 718, 764, 764, 766, 766, 781, 781, 790, 790, 855, 855], "q = (1/2, 1/2, 1/2)": [26, 26, 62, 62, 63, 63, 86, 86, 86, 86, 93, 93, 106, 106, 107, 107, 120, 120, 140, 140, 141, 141, 160, 160, 164, 164, 172, 172, 196, 196, 202, 202, 216, 216, 242, 242, 267, 267, 285, 285, 306, 306, 322, 322, 374, 374, 377, 377, 425, 425, 440, 440, 478, 478, 487, 487, 534, 534, 711, 711, 721, 721, 759, 759, 763, 763, 791, 791, 800, 800, 844, 844], "q = (1/2, 0, 0)": [27, 27, 51, 51, 63, 63, 78, 78, 89, 89, 96, 96, 103, 103, 118, 118, 124, 124, 132, 132, 149, 149, 167, 167, 178, 178, 186, 186, 195, 195, 213, 213, 221, 221, 244, 244, 257, 257, 271, 271, 312, 312, 332, 332, 387, 387, 400, 400, 416, 416, 441, 441, 476, 476, 491, 491, 512, 512, 708, 708, 722, 722, 763, 763, 766, 766, 782, 782, 790, 790, 855, 855], "q = (0, 1/2, 1/2)": [31, 31, 52, 52, 76, 76, 85, 85, 86, 86, 95, 95, 101, 101, 111, 111, 116, 116, 130, 130, 141, 141, 163, 163, 174, 174, 184, 184, 189, 189, 200, 200, 213, 213, 246, 246, 259, 259, 288, 288, 305, 305, 330, 330, 356, 356, 388, 388, 413, 413, 451, 451, 470, 470, 497, 497, 532, 532, 710, 710, 721, 721, 748, 748, 770, 770, 787, 787, 806, 806, 844, 844], "q = (0, 0, 1/2)": [37, 42, 63, 66, 68, 73, 74, 81, 83, 87, 94, 97, 99, 104, 104, 105, 105, 119, 120, 123, 141, 150, 152, 155, 161, 175, 182, 195, 198, 198, 204, 212, 217, 233, 246, 246, 254, 285, 285, 287, 293, 297, 312, 321, 364, 378, 379, 380, 386, 435, 442, 456, 460, 481, 495, 503, 531, 535, 705, 705, 714, 720, 730, 769, 771, 773, 781, 782, 795, 824, 844, 844], "q = (1/2, 0, 1/2)": [49, 49, 53, 53, 73, 73, 81, 81, 83, 83, 89, 89, 95, 95, 111, 111, 112, 112, 135, 135, 141, 141, 160, 160, 172, 172, 178, 178, 193, 193, 201, 201, 221, 221, 248, 248, 262, 262, 291, 291, 308, 308, 322, 322, 357, 357, 385, 385, 420, 420, 442, 442, 478, 478, 492, 492, 532, 532, 708, 708, 725, 725, 746, 746, 771, 771, 787, 787, 805, 805, 844, 844], "q = (1/2, 1/2, 0)": [51, 51, 55, 55, 56, 56, 73, 73, 87, 87, 94, 94, 100, 100, 125, 125, 126, 126, 138, 138, 156, 156, 160, 160, 167, 167, 185, 185, 194, 194, 209, 209, 224, 224, 241, 241, 252, 252, 288, 288, 304, 304, 323, 323, 395, 395, 399, 399, 417, 417, 439, 439, 477, 477, 486, 486, 516, 516, 712, 712, 718, 718, 764, 764, 765, 765, 783, 783, 791, 791, 854, 854]}, "dispersion_cm-1": {"(ζ, 0, 0)": {"ζ = 0": [0, 0, 0, 50, 53, 57, 61, 85, 99, 100, 105, 105, 108, 118, 118, 120, 126, 130, 131, 131, 139, 142, 147, 167, 177, 182, 187, 197, 205, 205, 208, 211, 218, 232, 242, 246, 250, 271, 275, 275, 296, 307, 311, 360, 373, 377, 396, 399, 408, 438, 443, 457, 463, 466, 489, 502, 503, 515, 705, 711, 721, 722, 758, 763, 766, 769, 778, 781, 787, 792, 850, 860], "ζ = 1/4*": [20, 29, 41, 45, 51, 56, 76, 81, 92, 94, 98, 101, 102, 111, 120, 121, 127, 129, 133, 136, 137, 149, 155, 169, 174, 181, 185, 192, 202, 204, 209, 209, 218, 230, 242, 251, 254, 262, 264, 278, 306, 310, 317, 349, 379, 389, 394, 399, 407, 438, 440, 443, 467, 479, 485, 499, 507, 514, 706, 710, 721, 722, 760, 764, 766, 767, 780, 782, 788, 791, 851, 858], "ζ = 1/2": [27, 27, 51, 51, 63, 63, 78, 78, 89, 89, 96, 96, 103, 103, 118, 118, 124, 124, 132, 132, 149, 149, 167, 167, 178, 178, 186, 186, 195, 195, 213, 213, 221, 221, 244, 244, 257, 257, 271, 271, 312, 312, 332, 332, 387, 387, 400, 400, 416, 416, 441, 441, 476, 476, 491, 491, 512, 512, 708, 708, 722, 722, 763, 763, 766, 766, 782, 782, 790, 790, 855, 855]}, "(0, ζ, 0)": {"ζ = 0": [0, 0, 0, 50, 53, 57, 61, 85, 92, 104, 105, 105, 112, 115, 118, 119, 126, 131, 131, 134, 135, 142, 147, 167, 178, 182, 186, 192, 205, 205, 208, 218, 219, 231, 242, 243, 250, 271, 275, 276, 296, 307, 307, 360, 370, 377, 396, 396, 409, 432, 438, 463, 466, 467, 491, 502, 503, 515, 706, 713, 715, 722, 761, 763, 766, 770, 777, 781, 787, 792, 851, 858], "ζ = 1/4*": [9, 28, 39, 40, 51, 58, 83, 83, 88, 94, 101, 105, 110, 112, 120, 122, 125, 128, 132, 136, 137, 151, 154, 160, 181, 182, 185, 191, 203, 203, 209, 216, 217, 224, 238, 245, 250, 262, 268, 277, 306, 308, 319, 348, 375, 388, 391, 399, 408, 423, 442, 461, 469, 471, 489, 493, 510, 515, 708, 712, 716, 721, 762, 764, 766, 768, 779, 782, 788, 791, 852, 857], "ζ = 3/8*": [-6, 31, 40, 49, 52, 69, 79, 83, 90, 91, 98, 102, 109, 112, 122, 124, 126, 127, 132, 136, 137, 151, 161, 165, 181, 183, 184, 191, 197, 200, 209, 211, 215, 219, 238, 243, 251, 258, 268, 275, 310, 311, 327, 340, 379, 387, 397, 402, 407, 415, 446, 456, 472, 474, 488, 489, 512, 515, 709, 712, 717, 720, 764, 764, 765, 767, 780, 782, 789, 791, 853, 856], "ζ = 1/2": [17, 17, 49, 49, 62, 62, 79, 79, 93, 93, 98, 98, 111, 111, 124, 124, 126, 126, 132, 132, 143, 143, 169, 169, 182, 182, 184, 184, 196, 196, 208, 208, 216, 216, 240, 240, 254, 254, 272, 272, 312, 312, 333, 333, 383, 383, 405, 405, 407, 407, 451, 451, 475, 475, 487, 487, 514, 514, 711, 711, 718, 718, 764, 764, 766, 766, 781, 781, 790, 790, 855, 855]}, "(0, 0, ζ)": {"ζ = 0": [0, 0, 0, 50, 53, 57, 61, 85, 92, 99, 105, 105, 105, 112, 118, 118, 126, 130, 131, 131, 134, 142, 160, 167, 177, 186, 187, 201, 205, 208, 211, 215, 228, 231, 242, 242, 250, 273, 275, 275, 296, 307, 307, 311, 360, 377, 396, 399, 400, 432, 438, 457, 463, 478, 489, 502, 515, 543, 705, 706, 715, 721, 722, 766, 768, 769, 770, 787, 792, 823, 850, 851], "ζ = 1/4*": [30, 34, 39, 58, 66, 69, 79, 87, 92, 94, 97, 102, 103, 107, 111, 111, 119, 120, 124, 124, 131, 140, 155, 165, 165, 180, 188, 188, 199, 210, 212, 215, 220, 232, 244, 244, 257, 276, 277, 284, 297, 300, 310, 315, 361, 382, 387, 389, 390, 433, 440, 458, 461, 480, 491, 503, 523, 540, 704, 706, 715, 720, 726, 768, 772, 775, 776, 779, 793, 823, 847, 848], "ζ = 1/2": [37, 42, 63, 66, 68, 73, 74, 81, 83, 87, 94, 97, 99, 104, 104, 105, 105, 119, 120, 123, 141, 150, 152, 155, 161, 175, 182, 195, 198, 198, 204, 212, 217, 233, 246, 246, 254, 285, 285, 287, 293, 297, 312, 321, 364, 378, 379, 380, 386, 435, 442, 456, 460, 481, 495, 503, 531, 535, 705, 705, 714, 720, 730, 769, 771, 773, 781, 782, 795, 824, 844, 844]}}, "density_of_states": {"bin_width_cm-1": 50, "percent_of_modes": [4, 13, 13, 11, 9, 6, 5, 6, 5, 6, 3, 0, 0, 0, 6, 9, 3, 1], "percent_imaginary": "<0.1"}, "mean_frequency_cm-1": null, "zero_point_energy_meV_per_atom": null, "vibrational_entropy_J_per_K_mol_atoms": null, "isochoric_heat_capacity_J_per_K_mol_atoms": null}, "structure": {"cell": {"a": 8.206, "b": 8.336, "c": 5.297}, "sites": [["Sr", "4c", 0.1658, 0.3342, 0.0073], ["Fe", "2a", 0, 0, 0.5054], ["Ge", "4c", 0.1403, 0.6417, 0.5491], ["O", "2b", 0, 0.5, 0.683], ["O", "4c", 0.0764, 0.815, 0.709], ["O", "4c", 0.1369, 0.6376, 0.2239], ["O", "4c", 0.1803, 0.0867, 0.2942]], "relaxed_in": "r²SCAN+U (U = 2.5 eV on Fe)", "starting_structure": "a guess, made by putting other elements into a known structure and scaling its cell"}, "ground_state": {"method": "r²SCAN+U", "program": "our DFT code", "energy_above_hull_meV_per_atom": 0, "magnetic_order": "antiferromagnetic"}, "notes_on_the_results": {"notes": ["The force constants are from frozen waves at 8 distinct wavevectors, on a superlattice that is at least 10 Å across. One more wave was calculated, where the interpolation was imaginary.", "It isn't settled whether any mode is imaginary. The lowest calculated mode is 5i cm⁻¹ at q = (0, 1/3, 0). That mode's stiffness is within the calculation's noise of zero. It has 40% of its kinetic energy on O, 36% on Sr and 18% on Ge. O moves furthest.", "The sums over the modes don't count as values, since they need every mode to be real, which is in doubt. With every imaginary mode taken as a real one of the same size, the sums over the zone give a mean frequency of 336 cm⁻¹, a zero-point energy of 62.4 meV per atom, and at 298 K an entropy of 24.3 and a heat capacity of 19.4 J/(K·mol of atoms). The lowest gap in the spectrum runs from 543 to 704 cm⁻¹.", "The forces are those of its calculated antiferromagnetic order at 0 K.", "Its d or f orbitals are ordered, and how its modes split depends on which of their states the search found.", "The dispersion's lines are in the reciprocal axes of the conventional cell, and run from Γ up to the wave that doubles the primitive cell. A point with * is interpolated, which is least sure for the lowest branches, and can make a real mode imaginary. At ζ = 0 the longitudinal modes have their shift for that direction. A mode with * that lies below the lowest calculated one may be the interpolation's own error. Here the interpolation may well make the lowest modes too soft.", "The remaining notes are on the crystal's structure and ground state.", "The crystal's relaxation began in space group P-42_1m with 24 atoms in the primitive cell, and didn't keep that symmetry.", "The lowest calculated mixture of competing phases rests on the fitted energy of Fe, with which that metal's compounds are usually off by 0.1 eV for each of its atoms, and seldom by over 0.3. Alloys and other metal-rich compounds of Fe are left out in r²SCAN+U, and one of them might lower the mixture."]}, "run_times": {"this_property": ["Our DFT code, r²SCAN+U single point, 205 runs (spin-polarised): from 30 s (24 atoms, 64 k-points) to 3.5 min (72 atoms, 24 k-points) on 16 vCPUs (AMD EPYC), summing to 5.2 h.", "Our DFT code, PBEsol+U single point, 4 runs (24 atoms, spin-polarised): from 14 s (16 k-points, light settings) to 33 s (24 k-points) on 4 vCPUs (AMD EPYC), summing to 87 s.", "Our DFT code, PBEsol+U search for the lowest filling of the orbitals, 2 runs (24 atoms, 12 k-points, spin-polarised, light settings): 24 to 54 s each on 4 vCPUs (AMD EPYC).", "Our DFT code, PBEsol+U relaxation, 2 runs (24 atoms, spin-polarised): 41 s (24 k-points, 8 steps) and 41 s (120 k-points, 2 steps) on 16 vCPUs (AMD EPYC).", "Our DFT code, PBEsol+U single point with band energies, 2 runs (24 atoms, 120 k-points, spin-polarised): 34 s (bands at 10 k-points) and 47 s (bands at 68 k-points) on 16 vCPUs (AMD EPYC).", "Our DFT code, PBEsol+U DFPT permittivity and Born charges with their ground state (24 atoms, 72 k-points, further k-points of its own for the field's response, spin-polarised): 3.7 min on 16 vCPUs (AMD EPYC).", "phonopy, phonon spectrum and thermal properties from given force constants (24 atoms): 6 s on 4 vCPUs (AMD EPYC).", "phonopy, phonon density of states from given force constants (24 atoms): 3 s on 4 vCPUs (AMD EPYC).", "phonopy, phonon dispersion from given force constants (24 atoms): 2 s on 4 vCPUs (AMD EPYC).", "Together these used 86 vCPU-hours."]}}